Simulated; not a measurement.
{"material": "amorphous SiO₂/largely crystalline HfO₂ with an oxide layer of 75% Pm and 25% Lu", "family": "dipole layers between amorphous silica and largely crystalline hafnia", "design": {"dopant": "Pm", "codopant": "Lu", "share": 25}, "added_cations_1e14_per_cm2": {"Lu": 1.81, "Pm": 5.44}, "method": "Learned potentials made this structure. NEP89 quenched the two films, and PET-MAD relaxed them, and then, with every mass set to 25 u, melted the middle of the stack at 5000 K, held it at 3200 K for 4.5 ps, cooled it to 1400 K in 9 ps and then to 100 K, and relaxed it. r²SCAN in our DFT code at 500 eV (PAW, Γ point, dipole correction) then relaxed it for up to 12 steps, towards 0.12 eV/Å. Atoms tagged 0 stayed where the potentials put them, and those tagged 2 moved as one body. The undoped stacks' and crystalline oxides' values were calculated beforehand in our DFT code, with the same PAW files. A threshold shift is the vacuum step of a blank, which is the same stack with a layer of HfO₂, less this stack's. The learned potential is poor for open 4f shells, so it melted La in place of Pm, and only the DFT relaxation tells the two apart. There Pm is trivalent, with its 4f electrons held in the core, so their levels are left out of the gap.", "check_against_measurements": "This method missed its check: for six elements, differences between mean shifts were 0.32 V off, where 0.25 was allowed and predicting no change gives 0.44. That supports a large change's direction, and not its size. The other quantities are unchecked. No measured shift was compared for Lu. No measured shift was compared for Pm.", "limits": "There is no silicon channel, gate metal or fixed charge, and the layer was put at the interface by hand. The potentials have no explicit long-range electrostatics. PET-MAD's energies favour large dipoles more than r²SCAN's do, so it probably exaggerates differences between layers. The slab's free faces can set its gap. The melt's height is fixed by an assumed volume for each oxide, which the added thickness mostly repeats.", "note": "This is one small glass. Its step scatters from glass to glass by 0.6 to 1.2 V, depending on the layer, so only the mean of many is a prediction. A state's shares are as our DFT code divides it among the atoms, and another division would give other shares.", "caution": "Some of these results are doubtful; see the notes after them.", "zero_of_the_shifts": "The blank only adds HfO₂ to HfO₂, which should shift nothing, yet its vacuum step lies 0.26 ± 0.05 V from that of the stack with no layer, for an unknown cause. So the zero of these shifts is unsure by about that much, and those from the blank were mostly more negative than the measured ones.", "threshold_shift_of_all_cells_V": {"mean": -0.465, "standard_error": 0.071, "cells": 128, "mean_from_the_stack_with_no_layer": -0.201}, "r2SCAN": {"vacuum_step_hafnia_less_silica_eV": -1.288, "slab_gap_eV": 3.6, "highest_filled_state_shares": {"O": 0.94, "Si": 0.03, "Hf": 0.01, "Pm": 0.02, "Lu": 0.0}, "lowest_empty_state_shares": {"O": 0.46, "Si": 0.0, "Hf": 0.54, "Pm": 0.0, "Lu": 0.0}, "threshold_shift_V": -0.534, "largest_force_left_eV_per_angstrom": 0.203, "dopants": {"Lu": {"effective_coordination_number": 6.38, "oxygen_bond_angstrom": 2.275, "share_of_its_oxygens_on_Si": 0.25, "share_of_its_oxygens_on_Hf": 0.75}, "Pm": {"effective_coordination_number": 5.33, "oxygen_bond_angstrom": 2.37, "share_of_its_oxygens_on_Si": 0.4, "share_of_its_oxygens_on_Hf": 0.56}}, "Si_O_Si_bridges": 42, "oxygens_on_one_Si": 12, "O_O_bonds": 0}, "structure_from_the_learned_potentials": {"cell_angstrom": [10.5, 10.5, 29.0], "elements": "O O Si O O O O O O Si Si Si Si O O Si O Si O O O Si Si O O Si O O Si O O O O Si O Si Si O O Si O O O O O O O O Si O O O Si O O O O Si Si Si Si O Si Si O O O O O Si O O Hf O O Hf O Hf Hf O O O Hf Hf O O Hf O Hf O Hf O O O Hf O Hf O O O O O Hf O O O O O O O O O O O O O O O O Hf O O Hf Hf O O O Hf O O Hf Hf O O O Hf O O Hf Hf O Hf Hf Hf Pm O O Lu Pm O O O O O Pm O Lu Pm Pm O O Pm O O", "tags": "11001001010010001110111011101010100111100110100101100101011000010011101021212121212121112222221211111221222211121111211111121122221122221221212211111111111111111111", "positions_angstrom": [[2.955, 1.903, 12.359], [4.526, 8.161, 9.86], [0.344, 5.976, 6.105], [9.718, 9.804, 5.294], [3.064, 4.403, 12.743], [4.152, 6.838, 7.792], [7.251, 0.693, 5.178], [8.872, 4.352, 11.546], [0.529, 8.757, 7.412], [7.342, 10.401, 11.211], [0.458, 9.596, 8.784], [3.5, 6.407, 6.365], [4.5, 6.797, 10.824], [6.832, 5.11, 6.655], [0.654, 3.058, 7.837], [5.507, 4.121, 6.524], [6.965, 10.448, 9.63], [9.319, 8.33, 10.967], [8.121, 5.2, 9.139], [6.113, 8.684, 7.798], [0.913, 0.368, 12.176], [5.356, 3.973, 9.627], [9.589, 5.713, 12.118], [4.323, 5.068, 5.908], [0.034, 8.69, 12.053], [1.456, 9.403, 11.558], [2.905, 6.447, 11.137], [5.189, 3.599, 8.032], [0.28, 2.132, 9.112], [5.562, 2.706, 5.652], [8.9, 6.295, 13.435], [8.28, 10.356, 7.381], [5.299, 3.241, 12.946], [6.818, 10.139, 8.065], [4.544, 0.043, 5.262], [1.362, 1.938, 11.957], [4.728, 7.831, 16.588], [6.007, 0.098, 12.107], [9.622, 9.098, 9.571], [5.759, 1.071, 5.815], [3.595, 9.379, 7.412], [5.182, 6.994, 12.278], [4.192, 3.235, 10.491], [9.48, 6.137, 7.035], [3.435, 8.865, 16.685], [8.721, 3.647, 7.385], [3.735, 7.748, 5.403], [1.606, 9.346, 9.947], [0.486, 8.895, 5.778], [9.312, 2.626, 9.636], [9.421, 6.746, 10.859], [1.92, 6.02, 6.583], [4.563, 8.34, 8.216], [6.77, 3.342, 10.185], [1.916, 9.595, 5.333], [5.204, 5.551, 10.007], [0.292, 7.362, 5.209], [2.279, 5.862, 12.518], [3.958, 3.155, 12.088], [8.717, 0.44, 5.91], [3.476, 9.358, 5.784], [0.119, 4.393, 5.626], [10.071, 3.192, 6.621], [8.316, 3.853, 10.097], [9.642, 1.796, 5.908], [0.574, 0.648, 8.408], [2.693, 9.028, 12.426], [1.265, 2.285, 10.381], [6.382, 5.483, 17.166], [8.234, 5.179, 7.522], [7.903, 8.86, 11.495], [5.866, 0.78, 7.411], [6.663, 5.866, 22.295], [10.06, 0.849, 20.212], [4.914, 6.98, 22.004], [7.457, 6.562, 18.452], [6.662, 4.493, 23.767], [5.023, 1.893, 19.556], [1.416, 3.202, 23.395], [6.255, 6.386, 20.122], [3.165, 4.493, 23.766], [5.564, 3.07, 17.939], [8.414, 8.453, 23.391], [2.78, 9.966, 18.421], [1.417, 9.708, 21.809], [3.684, 8.604, 19.565], [8.488, 3.113, 20.046], [4.937, 0.655, 14.646], [3.163, 5.866, 22.293], [3.163, 9.743, 23.767], [10.164, 0.62, 22.291], [10.164, 4.496, 23.768], [3.164, 2.052, 23.822], [6.664, 7.302, 23.82], [1.518, 7.239, 19.748], [1.415, 4.457, 21.812], [7.398, 3.63, 16.846], [7.618, 8.441, 19.38], [0.057, 3.338, 19.246], [8.227, 4.63, 18.762], [6.596, 2.82, 20.381], [8.412, 4.458, 21.813], [8.414, 3.202, 23.395], [9.48, 3.271, 16.673], [10.164, 2.054, 23.819], [3.163, 7.302, 23.818], [4.914, 1.731, 22.005], [10.164, 7.305, 23.819], [1.16, 8.926, 18.743], [0.742, 5.271, 15.857], [9.185, 10.136, 17.642], [8.412, 9.707, 21.807], [8.368, 0.972, 11.821], [8.249, 1.786, 18.557], [5.617, 7.854, 17.973], [3.13, 0.73, 20.17], [8.413, 6.982, 22.004], [10.351, 6.198, 20.064], [0.241, 1.07, 15.469], [10.031, 1.398, 17.375], [3.113, 6.075, 20.26], [4.433, 0.71, 17.896], [10.34, 10.175, 14.095], [6.664, 0.617, 22.295], [3.721, 3.328, 15.693], [3.316, 3.176, 19.506], [10.163, 9.746, 23.761], [1.415, 8.452, 23.391], [4.914, 9.704, 21.81], [1.415, 1.734, 22.004], [8.408, 10.285, 19.439], [1.598, 2.259, 19.866], [4.915, 4.455, 21.81], [6.665, 2.052, 23.821], [6.664, 9.743, 23.766], [4.914, 8.45, 23.394], [0.498, 2.731, 13.013], [8.414, 1.733, 22.004], [3.164, 0.617, 22.296], [4.873, 1.77, 16.245], [1.414, 6.982, 22.003], [5.572, 8.422, 20.076], [10.163, 5.868, 22.296], [4.915, 3.201, 23.393], [7.064, 1.801, 13.61], [1.463, 1.25, 18.096], [6.388, 0.144, 20.056], [10.349, 5.145, 17.902], [8.454, 7.65, 15.13], [3.93, 6.402, 16.384], [1.74, 6.264, 18.026], [7.024, 4.201, 14.969], [2.643, 6.555, 13.934], [0.702, 5.529, 12.364], [1.399, 3.372, 14.983], [5.715, 7.914, 15.29], [1.797, 7.091, 15.884], [5.106, 5.279, 14.424], [4.213, 5.158, 18.484], [9.027, 6.751, 17.214], [6.866, 1.853, 16.034], [4.735, 9.212, 13.363], [0.309, 8.537, 15.035], [8.488, 9.901, 14.325]]}, "structure_after_r2SCAN": {"cell_angstrom": [10.5, 10.5, 29.0], "elements": "O O Si O O O O O O Si Si Si Si O O Si O Si O O O Si Si O O Si O O Si O O O O Si O Si Si O O Si O O O O O O O O Si O O O Si O O O O Si Si Si Si O Si Si O O O O O Si O O Hf O O Hf O Hf Hf O O O Hf Hf O O Hf O Hf O Hf O O O Hf O Hf O O O O O Hf O O O O O O O O O O O O O O O O Hf O O Hf Hf O O O Hf O O Hf Hf O O O Hf O O Hf Hf O Hf Hf Hf Pm O O Lu Pm O O O O O Pm O Lu Pm Pm O O Pm O O", "tags": "11001001010010001110111011101010100111100110100101100101011000010011101021212121212121112222221211111221222211121111211111121122221122221221212211111111111111111111", "positions_angstrom": [[2.842, 2.065, 12.417], [4.555, 8.15, 9.852], [0.344, 5.976, 6.105], [9.718, 9.804, 5.294], [3.173, 4.536, 12.845], [4.152, 6.838, 7.792], [7.251, 0.693, 5.178], [8.883, 4.349, 11.53], [0.529, 8.757, 7.412], [7.354, 10.197, 11.189], [0.458, 9.596, 8.784], [3.5, 6.407, 6.365], [4.539, 6.765, 10.764], [6.832, 5.11, 6.655], [0.654, 3.058, 7.837], [5.507, 4.121, 6.524], [6.945, 10.36, 9.632], [9.439, 8.247, 10.94], [8.12, 5.189, 9.137], [6.113, 8.684, 7.798], [0.938, 0.371, 11.95], [5.362, 3.97, 9.619], [9.652, 5.677, 12.106], [4.323, 5.068, 5.908], [0.198, 8.648, 11.972], [1.574, 9.423, 11.416], [2.946, 6.411, 11.052], [5.189, 3.599, 8.032], [0.271, 2.132, 9.094], [5.562, 2.706, 5.652], [8.879, 6.324, 13.356], [8.28, 10.356, 7.381], [5.287, 3.188, 12.925], [6.818, 10.139, 8.065], [4.544, 0.043, 5.262], [1.294, 1.968, 11.868], [4.956, 7.422, 16.221], [6.031, -0.245, 12.111], [9.65, 9.087, 9.574], [5.759, 1.071, 5.815], [3.595, 9.379, 7.412], [5.259, 6.88, 12.218], [4.162, 3.31, 10.514], [9.48, 6.137, 7.035], [3.784, 8.566, 16.241], [8.721, 3.647, 7.385], [3.735, 7.748, 5.403], [1.685, 9.287, 9.819], [0.486, 8.895, 5.778], [9.304, 2.605, 9.628], [9.605, 6.676, 10.799], [1.92, 6.02, 6.583], [4.563, 8.34, 8.216], [6.765, 3.325, 10.187], [1.916, 9.595, 5.333], [5.264, 5.557, 9.932], [0.292, 7.362, 5.209], [2.324, 5.943, 12.489], [3.918, 3.242, 12.112], [8.717, 0.44, 5.91], [3.476, 9.358, 5.784], [0.119, 4.393, 5.626], [10.071, 3.192, 6.621], [8.315, 3.84, 10.094], [9.642, 1.796, 5.908], [0.574, 0.648, 8.408], [2.858, 9.211, 12.25], [1.3, 2.371, 10.312], [6.502, 5.02, 16.645], [8.234, 5.179, 7.522], [8.004, 8.702, 11.465], [5.866, 0.78, 7.411], [6.94, 5.38, 21.883], [10.33, 0.303, 19.795], [5.192, 6.493, 21.592], [7.532, 6.099, 18.014], [6.939, 4.007, 23.355], [5.266, 1.493, 19.249], [1.693, 2.716, 22.983], [6.63, 5.969, 19.806], [3.442, 4.007, 23.354], [5.781, 2.687, 17.653], [8.692, 7.966, 22.979], [3.038, 9.522, 18.041], [1.694, 9.222, 21.396], [3.82, 8.178, 19.297], [8.684, 2.723, 19.635], [4.822, 0.509, 14.391], [3.44, 5.38, 21.881], [3.441, 9.257, 23.355], [10.442, 0.133, 21.879], [10.441, 4.01, 23.356], [3.442, 1.566, 23.41], [6.942, 6.816, 23.408], [1.904, 6.687, 19.295], [1.693, 3.971, 21.399], [7.616, 3.209, 16.414], [7.717, 8.054, 18.85], [0.277, 2.78, 18.742], [8.391, 4.215, 18.343], [6.856, 2.396, 20.057], [8.69, 3.971, 21.4], [8.692, 2.716, 22.983], [9.708, 2.921, 16.297], [10.442, 1.568, 23.407], [3.441, 6.816, 23.406], [5.192, 1.245, 21.593], [10.442, 6.819, 23.407], [1.597, 8.169, 17.886], [0.813, 5.161, 15.488], [9.479, 9.757, 17.244], [8.69, 9.221, 21.395], [8.31, 0.854, 11.735], [8.46, 1.347, 18.19], [5.663, 7.27, 17.685], [3.385, 0.29, 19.811], [8.691, 6.496, 21.592], [10.676, 5.719, 19.653], [0.659, 0.906, 15.276], [10.324, 1.069, 17.132], [3.477, 5.573, 19.812], [4.687, 0.256, 17.601], [10.545, 10.106, 13.904], [6.941, 0.13, 21.882], [3.569, 3.023, 15.938], [3.548, 2.733, 19.141], [10.441, 9.259, 23.349], [1.693, 7.966, 22.979], [5.191, 9.218, 21.398], [1.693, 1.248, 21.592], [8.619, 9.85, 19.017], [1.867, 1.811, 19.509], [5.192, 3.969, 21.397], [6.942, 1.566, 23.409], [6.942, 9.257, 23.354], [5.192, 7.964, 22.981], [0.344, 2.648, 12.916], [8.691, 1.247, 21.591], [3.441, 0.131, 21.883], [4.883, 1.483, 16.052], [1.691, 6.496, 21.59], [5.764, 7.916, 19.72], [10.44, 5.382, 21.883], [5.192, 2.715, 22.981], [6.952, 1.579, 13.409], [1.745, 0.694, 17.818], [6.639, -0.25, 19.703], [10.499, 4.778, 17.507], [8.741, 7.755, 15.068], [4.148, 6.052, 15.842], [2.053, 5.561, 17.663], [7.36, 3.759, 14.534], [2.647, 6.903, 13.713], [0.768, 5.469, 12.362], [1.45, 3.209, 14.77], [6.084, 7.626, 15.047], [1.898, 6.968, 15.735], [5.717, 5.244, 14.082], [4.214, 4.545, 17.76], [9.153, 6.425, 16.921], [6.898, 1.487, 15.718], [4.706, 8.975, 13.376], [0.439, 8.45, 14.851], [8.707, 9.936, 14.23]]}, "notes_on_the_results": {"known_limit": "Where our DFT code holds a lanthanide's 4f shell in the core, it uses pslibrary's PAW files with an added f projector. That projector was set by agreement with VASP, so a repeat in VASP isn't wholly independent. "}, "run_times": ["melt and quench of 2 cells with the learned potential PET-MAD, 64 runs (164 atoms): 3,929 to 6,379 s each on 4 vCPUs (AMD EPYC).", "r²SCAN relaxation in our DFT code, 128 runs (164 atoms): 197 to 1,053 s each on 16 vCPUs (AMD EPYC, Intel Xeon).", "HSE06 single point in our DFT code, 4 runs (164 atoms): 778 to 956 s each on 16 vCPUs (AMD EPYC, Intel Xeon)."]}